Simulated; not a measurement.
{"title": "H₂O breaking the last Ge–Ge back bond of (*Ge)Ge(OH)₃, on Ge(100)-(2×1), with one H on each dimer atom (after 2 H₂O)", "sort": "cleavage of the last back bond", "process": "chemical etching, by neutral molecules or atoms in a vacuum, with no ions, light or solvent", "equation": "(*Ge)Ge(OH)₃ + H₂O(g) → *GeH + Ge(OH)₄(g)", "notation": "A star marks an atom that is bound to the rest of the solid, a dot a dangling bond, and (g) one molecule or atom in the gas.", "surface": "Ge(100)-(2×1), with one H on each dimer atom. On the reacting Ge atom, OH took the place of H. The surface had already been through (*Ge)₂(*GeH)Ge(OH) + H₂O(g) → (*Ge)₂Ge(OH)₂ + *GeH₂. Then came (*Ge)₂Ge(OH)₂ + H₂O(g) → (*Ge)Ge(OH)₃ + *GeH. Each earlier step gave the lowest such product that a search found, whatever its barrier.", "molecules": ["H₂O, water"], "series": [{"series": "A molecule breaks one of a surface atom's bonds (the proton's relay: none; the surface: Ge(100)-(2×1), with one H on each dimer atom; the site: 1; the bond: to *Ge (a back bond); the atom's end groups: (OH)₃; the atom's bonds to the solid: 1; the earlier steps: 2 × H₂O)", "what_changes": "the etchant", "here": "H₂O"}, {"series": "A molecule breaks one of a surface atom's bonds (the etchant: H₂O; the surface: Ge(100)-(2×1), with one H on each dimer atom; the site: 1; the bond: to *Ge (a back bond); the atom's end groups: (OH)₃; the atom's bonds to the solid: 1; the earlier steps: 2 × H₂O)", "what_changes": "the proton's relay", "here": "none"}, {"series": "A molecule breaks one of a surface atom's bonds (the etchant: H₂O; the proton's relay: none; the atom's end groups: (OH)₃; the atom's bonds to the solid: 1; the earlier steps: 2 × H₂O; the kind of bond: one to the solid)", "what_changes": "the surface and its site", "here": "Ge(100)-(2×1), with one H on each dimer atom; site 1; (*Ge)Ge(OH)₃; bond to *Ge (a back bond)"}, {"series": "A molecule breaks one of a surface atom's bonds (the etchant: H₂O; the proton's relay: none; the surface: Ge(100)-(2×1), with one H on each dimer atom; the site: 1; the atom's end groups at first: (OH); the kind of bond: one to the solid; the earlier steps' gas: H₂O)", "what_changes": "the number of earlier steps on that atom, and where an atom has unlike bonds the one that breaks", "here": "2, (*Ge)Ge(OH)₃, bond to *Ge (a back bond)"}], "method": {"slab": "The slab was cut from the bulk crystal, with 7 atomic layers and an H-capped back. The lowest 2 layers and their H are held. For this record DFT relaxed all but the 32 held atoms of the slab's 87 (Ge₅₆H₂₈O₃), in a periodic cell of 11.31 by 11.31 Å at 90° (1.28 nm²) that is 27.5 Å high. The cell's sides and the held atoms' places were set beforehand, with our DFT code, another plane-wave PAW code.", "dft": "Plane-wave PAW DFT in VASP 6.6.1, with a cutoff of 500 eV, a 2×2 mesh of k-points shifted from Γ by 0.5 and 0.5 of a step, Gaussian smearing of 0.01 eV and a dipole correction. Each gas is one molecule in a box, at the same cutoff. The PAW datasets are VASP's Ge_GW, Ge_d, H_GW and O_GW_new, whose projectors are applied in real space on slabs. Of an element's two, the one with the d shell as valence is for its atoms in the bonds that the search named, those that leave, those bound to N, O or F before the step, and a gas's. Structures were converged on r²SCAN+rVV10's own forces, to 0.045 eV/Å unless a doubt says otherwise, by our optimiser, in which a learned potential only chooses the next point. Each energy is then a single point from a fresh start, with its total moment held at a whole number. Where a closed shell on a slab had orbitals that polarise easily, or a narrow gap, a start with opposed moments was tried too, and a triplet if that won, if the gap was narrow or, in r²SCAN+rVV10, if one atom had filled and empty levels close together. A molecule with a small gap was tried at other total moments. Other methods began from r²SCAN+rVV10's moments, and on a slab kept an open shell's total. The lowest state is given, and that search can miss a lower one. The values in HSE06-D3(BJ), rev-vdW-DF2 and RPBE are such single points on r²SCAN+rVV10's structures, and not those methods' own minima or saddles. RPBE has no dispersion term, so can put a state that dispersion binds, as it does a large adsorbed molecule, far too high. Short launches in RPBE start each run, seed its spins, and print the charges of r²SCAN+rVV10's orbitals, which they then hold still. Their energies and forces, of which VASP can warn, aren't used. HSE06's exact exchange is on VASP's coarser grid (PRECFOCK = Fast), which by an estimate puts about 1% of such cases off by 0.02 to 0.05 eV, or over 10% of a small value.", "search": "Paths were searched with the potential PET-MAD (PET-MAD-S 1.6, learned from r²SCAN without spin), with D3(BJ) added. From 1 choice of reacting atoms it relaxed 138 poses with the bonds half made, tried to climb from 22 of them to saddles, and drove the bonds from 26 other starts, and found 11 paths, repeats included. 5 of the lowest paths were then tried in DFT. The record gives one that runs downhill from the gas if there is one, and otherwise the lowest, preferring those without side reactions. Each saddle has a negative curvature in DFT, and was followed down on both sides. A lower path, or another reaction altogether, may exist. Any barrier between the gas and the path's start wasn't searched for in DFT. Beside those counts, a second search from 38 new starts, with another learned potential, offered DFT no further path. The lowest product was also sought by a second search, from new starts.", "clusters": "A value “on a cluster” is the slab's in HSE06-D3(BJ), plus the named method's less HSE06-D3(BJ)'s on H14Ge5O4, which is cut from each structure around the reacting atoms, with H on its 8 cut bonds. A gas is its own cluster. Those runs are PySCF's, all-electron and scalar-relativistic (X2C), with density fitting and no counterpoise correction. The functionals are in x2c-TZVPPall with added diffuse functions, and the VV10 and rVV10 terms are evaluated on densities that were converged without them. Whatever the cluster leaves out, such as most of a molecule's binding by dispersion, stays the hybrid's. As a test of the cut, the change from r²SCAN+rVV10 to HSE06-D3(BJ) in the barrier differs by 0.05 eV between cluster and slab, or 3% of that value. In six steps of deposition, ωB97M-V's values on a cluster lay a mean 0.07 eV (6%) from its values on the whole slab in our DFT code, mostly binding more, and 0.19 eV (25%) for one adsorption.", "zero_point_terms": "They are harmonic, from the vibrations of 15 atoms at and around the reacting bonds, with all the others held. DFT's are from central differences of 0.03 Å, which soften the turning of an X–H, so that a free H₂'s or HF's reads up to about 200i cm⁻¹. "}, "known_errors": ["Where 17 saddles from the same search were set against experiments, mostly for small molecules on silicon and metals, r²SCAN+rVV10's energy from the gas was off by 0.38 eV on average (70% of their mean size), and too low in 16. Against seven measured activation energies of eliminations from silanes, halodisilanes and germanes in the gas, r²SCAN+rVV10 with zero-point terms was off by 0.18 eV on average (8%), and missed our mark on the changes between like reactions (0.28 eV off, or about 100% of their mean size). On those molecules ωB97M-V (7%) and CCSD(T) (5%) met our marks. The highest step of one atom's removal didn't predict the measured activation energies of eight whole etches of Si and SiO₂, and missed our mark. Three of those, all by halogens or their atoms, had a stage for which no path to a stable product was found, and the other five were off by 0.8 eV on average (about 80%). These checks, and any counts of repeated searches, are from calculations in our DFT code, another code. The quickest 26 of 28 steps that were searched afresh in both codes had the same sort of outcome, though in one a search found only a part of the path. Their r²SCAN+rVV10 barriers and other energies differed by a mean 0.018 eV (under 2%), and by at most 0.05 eV but for two reaction energies (0.13 and 0.28 eV), whose searches probably found different products. The other 2 weren't compared.", "In a random 44 steps with a whole barrier, a harder search from another seed moved that by a mean 0.04 eV (3%), and lowered no highest saddle by over 0.05 eV, but in two it found only a barrier 0.3 or 0.5 eV (5 or 48%) higher. Of eight with a partial or stray path, it lowered one by 1.05 eV (75% of those barriers' mean). Of 11 with no barrier, it gave a saddle in one. ", "Energies are electronic ones, extrapolated to no smearing, with no zero-point, thermal or entropy terms and no spin–orbit coupling. They hold for this slab and coverage, and the slab's size wasn't varied for this case.", "A surface that earlier steps prepared may not be in its lowest form. ", "The earlier steps leave the group in a pit, where its neighbours' new atoms can press on it, and its leaving relieves that strain. "], "reacting_bonds": {"mechanism_searched": "The reacting Ge atom gains OH, and the Ge atom from which it parts gains H.", "site_and_mechanism": "directly", "bonds_to_form": ["Ge49–O88", "Ge41–H89"], "bonds_to_break": ["O88–H89", "Ge49–Ge41"]}, "outcome": "One saddle was found on the path.", "values": [{"quantity": "barrier", "definition": "The energy of the saddle less that of the adsorbed complex. The path itself starts 0.16 eV above the latter, and no barrier between those two was calculated.", "eV": {"r²SCAN+rVV10": 1.62, "HSE06-D3(BJ)": 1.65, "rev-vdW-DF2": 1.56, "RPBE": 1.58, "ωB97M-V on a cluster": 1.72}, "agreement": "The slab's 3 methods with dispersion span 0.09 eV, or 6% of r²SCAN+rVV10's value.", "zero_point_term_to_add_eV": {"r²SCAN+rVV10": -0.01}}, {"quantity": "saddle's energy from the gas", "definition": "The energy of the saddle less that of the reactants apart. It's negative where the saddle lies below the gas's level.", "eV": {"r²SCAN+rVV10": 1.12, "HSE06-D3(BJ)": 1.21, "rev-vdW-DF2": 1.12, "RPBE": 1.42, "ωB97M-V on a cluster": 1.29}, "agreement": "The slab's 3 methods with dispersion agree on the sign, and span 0.09 eV, or 8% of r²SCAN+rVV10's value. RPBE, without dispersion, has the same sign as r²SCAN+rVV10.", "zero_point_term_to_add_eV": {"r²SCAN+rVV10": 0.09}}, {"quantity": "reverse barrier", "definition": "The energy of the saddle less that of the path's end.", "eV": {"r²SCAN+rVV10": 1.38, "HSE06-D3(BJ)": 1.4, "rev-vdW-DF2": 1.23, "RPBE": 1.5, "ωB97M-V on a cluster": 1.57}, "agreement": "The slab's 3 methods with dispersion span 0.17 eV, or 12% of r²SCAN+rVV10's value.", "zero_point_term_to_add_eV": {"r²SCAN+rVV10": 0.1}}, {"quantity": "adsorption energy", "definition": "The energy of the adsorbed complex less that of the reactants apart. It's negative where the gas binds, before it reacts. Only places near the reacting sites were searched.", "eV": {"r²SCAN+rVV10": -0.5, "HSE06-D3(BJ)": -0.44, "rev-vdW-DF2": -0.45, "RPBE": -0.17, "ωB97M-V on a cluster": -0.43}, "agreement": "The slab's 3 methods with dispersion agree on the sign, and span 0.06 eV, or 12% of r²SCAN+rVV10's value. RPBE, without dispersion, has the same sign as r²SCAN+rVV10.", "zero_point_term_to_add_eV": {"r²SCAN+rVV10": 0.09}}, {"quantity": "reaction energy", "definition": "The energy of the products apart less that of the reactants apart. It's negative where the step releases energy. The surface after was relaxed from this path's end, and may not be in its lowest form.", "eV": {"r²SCAN+rVV10": 0.28, "HSE06-D3(BJ)": 0.39, "rev-vdW-DF2": 0.36, "RPBE": -0.37, "ωB97M-V on a cluster": 0.27}, "agreement": "The slab's 3 methods with dispersion agree on the sign, and span 0.11 eV, or 39% of r²SCAN+rVV10's value. RPBE, without dispersion, has the opposite sign to r²SCAN+rVV10.", "zero_point_term_to_add_eV": {"r²SCAN+rVV10": -0.02}}, {"quantity": "reaction energy before anything leaves", "definition": "The energy of the path's end less that of the reactants apart.", "eV": {"r²SCAN+rVV10": -0.26, "HSE06-D3(BJ)": -0.19, "rev-vdW-DF2": -0.12, "RPBE": -0.09, "ωB97M-V on a cluster": -0.28}, "agreement": "The slab's 3 methods with dispersion agree on the sign, and span 0.14 eV, or 54% of r²SCAN+rVV10's value. RPBE, without dispersion, has the same sign as r²SCAN+rVV10.", "zero_point_term_to_add_eV": {"r²SCAN+rVV10": -0.02}}, {"quantity": "desorption energy of what leaves", "definition": "The energy of the products apart less that of the path's end. It includes the surface's relaxation afterwards, and no barrier to it was searched for.", "eV": {"r²SCAN+rVV10": 0.54, "HSE06-D3(BJ)": 0.58, "rev-vdW-DF2": 0.47, "RPBE": -0.29, "ωB97M-V on a cluster": 0.55}, "agreement": "The slab's 3 methods with dispersion agree on the sign, and span 0.11 eV, or 20% of r²SCAN+rVV10's value. RPBE, without dispersion, has the opposite sign to r²SCAN+rVV10.", "zero_point_term_to_add_eV": {"r²SCAN+rVV10": -0.01}}], "rate_constants": {"about": "log₁₀ of rates in s⁻¹ over one saddle at one site, by harmonic transition-state theory. Each takes its method's energies, and r²SCAN+rVV10's quantum vibrations of the atoms that the zero-point terms cover, with those under 50 cm⁻¹ raised to that. The spread is that of the methods with dispersion. It isn't the whole error, since tunnelling, other paths, anharmonic motion and the other atoms' entropy are left out. None is given where a barrier is too low for the theory, or from a molecule that the method binds by under 3kT. They haven't been checked against measurements, and aren't rates of growth or etching.", "tables": [{"of": "From the gas over the saddle. It's for a free site and an ideal gas at 1 Torr, and holds while adsorbed molecules mostly desorb again. None is given where they would mostly fill the site.", "rates": [{"celsius": 25, "log10_per_second": {"r²SCAN+rVV10": -18.0, "HSE06-D3(BJ)": -19.5, "rev-vdW-DF2": -17.9, "RPBE": -23.0, "ωB97M-V on a cluster": -20.8}, "spread_in_decades": 2.9}, {"celsius": 250, "log10_per_second": {"r²SCAN+rVV10": -9.4, "HSE06-D3(BJ)": -10.3, "rev-vdW-DF2": -9.4, "RPBE": -12.3, "ωB97M-V on a cluster": -11.1}, "spread_in_decades": 1.7}, {"celsius": 600, "log10_per_second": {"r²SCAN+rVV10": -4.8, "HSE06-D3(BJ)": -5.3, "rev-vdW-DF2": -4.8, "RPBE": -6.5, "ωB97M-V on a cluster": -5.8}, "spread_in_decades": 1.0}]}, {"of": "From the adsorbed complex over the saddle. The molecule can desorb instead, so this doesn't rank gases by how readily they react.", "rates": [{"celsius": 25, "log10_per_second": {"r²SCAN+rVV10": -15.3, "HSE06-D3(BJ)": -15.9, "rev-vdW-DF2": -14.4, "RPBE": null, "ωB97M-V on a cluster": -17.0}, "spread_in_decades": 2.6}, {"celsius": 250, "log10_per_second": {"r²SCAN+rVV10": -3.7, "HSE06-D3(BJ)": -4.1, "rev-vdW-DF2": -3.2, "RPBE": null, "ωB97M-V on a cluster": -4.7}, "spread_in_decades": 1.5}, {"celsius": 600, "log10_per_second": {"r²SCAN+rVV10": 2.4, "HSE06-D3(BJ)": 2.2, "rev-vdW-DF2": 2.7, "RPBE": null, "ωB97M-V on a cluster": 1.8}, "spread_in_decades": 0.9}]}, {"of": "Backwards from the path's end over the saddle. The molecule can desorb instead, so this doesn't rank gases by how readily they react.", "rates": [{"celsius": 25, "log10_per_second": {"r²SCAN+rVV10": -13.4, "HSE06-D3(BJ)": -13.7, "rev-vdW-DF2": -10.9, "RPBE": null, "ωB97M-V on a cluster": -16.6}, "spread_in_decades": 5.7}, {"celsius": 250, "log10_per_second": {"r²SCAN+rVV10": -2.7, "HSE06-D3(BJ)": -2.9, "rev-vdW-DF2": -1.3, "RPBE": null, "ωB97M-V on a cluster": -4.6}, "spread_in_decades": 3.3}, {"celsius": 600, "log10_per_second": {"r²SCAN+rVV10": 2.9, "HSE06-D3(BJ)": 2.8, "rev-vdW-DF2": 3.7, "RPBE": null, "ωB97M-V on a cluster": 1.8}, "spread_in_decades": 1.9}]}]}, "notes": ["Where two minima follow each other on the path, the saddle between them wasn't located. They can differ in conformation or in bonding.", "O88–H89 parted between intermediate 1 and the path's end, along a rough scan that rose by 0.02 eV at most and stayed below the highest saddle.", "A separate search over sites and conformers found no product of this equation alone that lies more than 0.05 eV below this path's."], "states": {"about": "All of these are r²SCAN+rVV10's, unless a key names another method. An atom's number is its place in the cell, and a bonded neighbour is any atom within about 1.3 times the sum of the covalent radii, which at a saddle can be a mere contact. Energies count from the surface before the step, with any arriving gas far away. An imaginary wavenumber is from DFT's curvature along a direction that the optimiser's model gave, so its size is roughly a lower limit. Stiff vibrations are the harmonic ones above 1300 cm⁻¹, of the atoms around the reacting bonds alone. A slab's gap and edges are those of the whole thin slab at its k-points, surface states and underside included, so they aren't the material's own. Those points omit Γ, so they can overstate even the slab's gap, and serve only to compare states. Where a molecule has no bound empty level, its LUMO is a state of its box. The dipole is the whole cell's, and is positive where its positive end is on top. Bader's charges are left out where their basins were doubtful, and on a slab with covalent bonds between like atoms, where their signs can mislead. Hirshfeld's are on another scale, and are usually several times smaller. ", "in_order": [{"state": "the surface before the step", "is": "a minimum", "lengths_Å": {"Ge49–Ge41": 2.44}, "stiff_vibrations_per_cm": [2045, 3684, 3779, 3781], "bonded_neighbours_Å": {"Ge41": "Ge49 2.44, Ge56 2.45, Ge33 2.46, Ge36 2.48", "Ge49": "O82 1.78, O85 1.79, O80 1.80, Ge41 2.44"}, "hirshfeld_charges_e": {"Ge41": 0.01, "Ge49": 0.43}, "gap_eV": {"r²SCAN+rVV10": 1.49, "HSE06-D3(BJ)": 1.86}, "band_edges_from_the_vacuum_eV": {"r²SCAN+rVV10": {"highest_filled": -4.89, "lowest_empty": -3.4}, "HSE06-D3(BJ)": {"highest_filled": -5.09, "lowest_empty": -3.23}}, "dipole_e_Å": 0.01}, {"state": "the arriving gas", "is": "a molecule of H₂O", "lengths_Å": {"O88–H89": 0.96}, "stiff_vibrations_per_cm": [1629, 3778, 3882], "bonded_neighbours_Å": {"O88": "H89 0.96, H90 0.96", "H89": "O88 0.96"}, "hirshfeld_charges_e": {"O88": -0.31, "H89": 0.15}, "homo_lumo_gap_eV": {"r²SCAN+rVV10": 7.19, "HSE06-D3(BJ)": 7.95}}, {"state": "the adsorbed complex", "is": "a minimum off the path, the lowest that was found with the gas whole, which may lie at another site", "energy_eV": -0.5, "lengths_Å": {"O88–H89": 0.96, "O88–H84": 1.82, "H90–O85": 1.94}, "stiff_vibrations_per_cm": [1615, 2072, 3440, 3564, 3680, 3787, 3827], "bonded_neighbours_Å": {"H84": "O82 0.98", "O85": "H87 0.97, Ge49 1.81", "O88": "H89 0.96, H90 0.97", "H89": "O88 0.96", "H90": "O88 0.97"}, "hirshfeld_charges_e": {"H84": 0.11, "O85": -0.28, "O88": -0.26, "H89": 0.15, "H90": 0.12}, "gap_eV": {"r²SCAN+rVV10": 1.49, "HSE06-D3(BJ)": 1.86}, "dipole_e_Å": -0.21}, {"state": "the path's start", "is": "a minimum", "energy_eV": -0.34, "lengths_Å": {"Ge49–O88": 4.36, "Ge41–H89": 6.62, "O88–H89": 0.96, "Ge49–Ge41": 2.44}}, {"state": "the saddle", "is": "a saddle", "energy_eV": 1.12, "lengths_Å": {"Ge49–O88": 1.96, "Ge41–H89": 3.05, "O88–H89": 0.99, "Ge49–Ge41": 3.07}, "angles_deg": {"H89–O88–Ge49": 112, "Ge41–Ge49–O88": 86, "O88–H89–Ge41": 111, "Ge49–Ge41–H89": 48}, "stiff_vibrations_per_cm": [1509, 2044, 3219, 3423, 3669, 3698, 3812], "bonded_neighbours_Å": {"Ge41": "Ge56 2.49, Ge36 2.51, Ge33 2.52", "Ge49": "O82 1.75, O85 1.76, O80 1.77, O88 1.96", "O88": "H90 0.98, H89 0.99, Ge49 1.96", "H89": "O88 0.99"}, "hirshfeld_charges_e": {"Ge41": -0.07, "Ge49": 0.59, "O88": -0.14, "H89": 0.12}, "gap_eV": {"r²SCAN+rVV10": 1.35, "HSE06-D3(BJ)": 1.71}, "dipole_e_Å": -0.18}, {"state": "intermediate 1", "is": "a minimum", "energy_eV": 1.07, "lengths_Å": {"Ge49–O88": 1.92, "Ge41–H89": 3.12, "O88–H89": 1.01, "Ge49–Ge41": 3.57}}, {"state": "the path's end", "is": "a minimum", "energy_eV": -0.26, "lengths_Å": {"Ge49–O88": 1.76, "Ge41–H89": 1.54, "O88–H89": 4.06, "Ge49–Ge41": 4.95}, "stiff_vibrations_per_cm": [2021, 2083, 3681, 3727, 3771, 3797], "bonded_neighbours_Å": {"Ge41": "H89 1.54, Ge56 2.43, Ge36 2.43, Ge33 2.46", "Ge49": "O80 1.75, O85 1.76, O82 1.76, O88 1.76", "O88": "H90 0.97, Ge49 1.76", "H89": "Ge41 1.54"}, "hirshfeld_charges_e": {"Ge41": 0.04, "Ge49": 0.62, "O88": -0.29, "H89": -0.06}, "gap_eV": {"r²SCAN+rVV10": 1.5, "HSE06-D3(BJ)": 1.87}, "dipole_e_Å": -0.05}, {"state": "the surface after the step", "is": "a minimum", "lengths_Å": {"Ge41–H89": 1.54}, "stiff_vibrations_per_cm": [2056, 2084], "bonded_neighbours_Å": {"Ge41": "H89 1.54, Ge56 2.43, Ge36 2.44, Ge33 2.46", "H89": "Ge41 1.54"}, "hirshfeld_charges_e": {"Ge41": 0.05, "H89": -0.06}, "gap_eV": {"r²SCAN+rVV10": 1.5, "HSE06-D3(BJ)": 1.88}, "band_edges_from_the_vacuum_eV": {"r²SCAN+rVV10": {"highest_filled": -4.94, "lowest_empty": -3.44}, "HSE06-D3(BJ)": {"highest_filled": -5.14, "lowest_empty": -3.26}}, "dipole_e_Å": -0.02}, {"state": "the leaving gas", "is": "a molecule of GeH₄O₄", "lengths_Å": {"Ge49–O88": 1.76}, "stiff_vibrations_per_cm": [3810, 3810, 3813, 3814], "bonded_neighbours_Å": {"Ge49": "O82 1.76, O85 1.76, O80 1.76, O88 1.76", "O88": "H90 0.96, Ge49 1.76"}, "hirshfeld_charges_e": {"Ge49": 0.63, "O88": -0.32}, "homo_lumo_gap_eV": {"r²SCAN+rVV10": 6.62, "HSE06-D3(BJ)": 7.6}}]}, "structures": {"about": "Positions in Å of the reacting groups and the atoms that hold them, with the vacuum along +z. The minima and saddles are r²SCAN+rVV10's. The slab is periodic in its plane, so two bonded atoms may be printed a cell apart.", "the path's start": "Ge33 2.78 5.67 12.67; Ge36 5.73 2.92 12.59; Ge41 4.16 4.17 14.03; Ge49 4.50 5.39 16.11; Ge56 3.26 2.24 15.21; O80 2.87 5.49 16.85; H81 2.58 4.64 17.20; O82 5.51 4.66 17.38; H84 6.30 4.24 17.02; O85 4.75 7.18 16.15; H87 4.00 7.53 16.66; O88 6.44 9.29 16.27; H89 6.84 9.37 17.15; H90 5.91 8.47 16.30", "the saddle": "Ge33 2.85 5.57 12.78; Ge36 5.65 2.95 12.64; Ge41 4.38 4.31 14.33; Ge49 4.08 5.44 17.17; Ge56 3.35 2.24 15.24; O80 2.39 5.26 16.68; H81 2.29 4.64 15.95; O82 5.34 4.32 17.63; H84 5.73 3.91 16.84; O85 3.79 6.29 18.68; H87 2.86 6.27 18.90; O88 4.93 7.07 16.46; H89 5.38 6.90 15.59; H90 4.29 7.81 16.39", "the path's end": "Ge33 2.80 5.66 12.70; Ge36 5.70 2.85 12.50; Ge41 4.22 4.10 13.97; Ge49 5.21 7.23 17.67; Ge56 3.31 2.27 15.27; O80 3.95 6.19 17.03; H81 4.33 5.49 16.47; O82 6.61 6.21 17.96; H84 7.42 6.73 17.90; O85 4.53 8.03 19.08; H87 3.87 7.48 19.51; O88 5.75 8.54 16.62; H89 5.13 4.91 14.92; H90 5.37 9.39 16.91"}, "run_times": ["relaxations with the learned potential PET-MAD and D3(BJ), 2 runs (81 to 87 atoms): 99 to 444 s each on 8 vCPUs (AMD EPYC).", "search for the lowest product with the learned potential PET-MAD and D3(BJ), 3 runs (84 to 90 atoms): 168 to 632 s each on 16 vCPUs (AMD EPYC, Intel Xeon).", "search for the step's paths with the learned potential PET-MAD and D3(BJ) (90 atoms): 7,366 s on 16 vCPUs (AMD EPYC).", "starts for a second search with the learned potential PET-MAD and D3(BJ) (90 atoms): 371 s on 8 vCPUs (AMD EPYC).", "searches for saddles and their ends with a learned potential, and not DFT (90 atoms): 121 s on one shared H100.", "first guesses at the step's saddles with the learned potential PET-MAD and D3(BJ) (90 atoms): 282 s on 16 vCPUs (AMD EPYC).", "relaxations with a learned potential, and not DFT (81 atoms): 5 s on one shared H100.", "checks of the proposed structures with the learned potential PET-MAD and D3(BJ) (90 atoms): 46 s on 8 vCPUs (AMD EPYC).", "single points of a molecule or a capped cluster in HSE06-D3(BJ), ωB97M-V, r²SCAN+rVV10, in a triple-zeta basis, in PySCF, 4 runs (20 to 23 atoms): 178 to 243 s each on 16 vCPUs (AMD EPYC, Intel Xeon).", "single points of a molecule or a capped cluster in HSE06-D3(BJ), ωB97M-V, r²SCAN+rVV10, in a triple-zeta basis, in PySCF, 3 runs (3 to 14 atoms): 12 to 80 s each on 8 vCPUs (AMD EPYC)."]}